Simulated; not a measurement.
{"formula": "Ca2Ni", "space_group": "Cmcm", "property": "electric field gradients and quadrupole couplings", "method": {"name": "r²SCAN", "program": "our DFT code", "known_error": "In our tests on 74 crystals, none a known magnet or with a U, 83 quadrupole couplings lay typically 10% from the measured ones, but small ones can be far off, and in four salts with nearly degenerate d orbitals Fe's Mössbauer splittings were mostly 1.6 to 3 times too large."}, "notes": ["The gradients are for atoms at rest. Vzz is the tensor's principal value of largest size. A coupling is the size of eQVzz/h, for the isotope's tabulated quadrupole moment Q (Stone, IAEA, INDC(NDS)-0833, 2021). A site's number counts its element's sites in the structure's order.", "The gradient at Ni is less sure than the known error says. In our repeats of gradients over 0.3 × 10²¹ V/m² that passed our other checks, our DFT code's and VASP's sizes differed by over a quarter at 17 of 48 sites of Ni and 12 of 44 of Ir, against 4% of all others.", "The gradients are those of the magnetic state, whose order, uneven filling of the orbitals or slight distortion can give a site a gradient or an asymmetry that the structure's symmetry forbids. Where it makes a site's atoms differ, the largest is given. An NQR line leaves out the hyperfine field of that order, which would split it."], "caution": "Some of these results are doubtful; see the notes after them.", "structure": {"cell": {"a": 4.228, "b": 19.945, "c": 4.032}, "sites": [["Ca", "4c", 0, 0.0708, 0.25], ["Ca", "4c", 0, 0.3144, 0.25], ["Ni", "4c", 0, 0.4725, 0.25]], "relaxed_in": "r²SCAN", "starting_structure": "a calculated one from the Alexandria database"}, "values": {"sites": {"Ca1": {"Vzz_1e21_V_per_m2": -2.44, "asymmetry": 0.49, "Vzz_axis": "along a", "isotope": "43Ca", "quadrupole_coupling_size_MHz": 2.41, "highest_NQR_line_MHz": 0.503}, "Ca2": {"Vzz_1e21_V_per_m2": -1.61, "asymmetry": 0.55, "Vzz_axis": "along b (towards a neighbouring Ni)", "isotope": "43Ca", "quadrupole_coupling_size_MHz": 1.59, "highest_NQR_line_MHz": 0.329}, "Ni": {"Vzz_1e21_V_per_m2": 1.04, "asymmetry": 0.46, "isotope": "61Ni", "quadrupole_coupling_size_MHz": 4.08, "highest_NQR_line_MHz": 2.11}}}, "ground_state": {"method": "r²SCAN", "program": "our DFT code", "energy_above_hull_meV_per_atom": 39, "magnetic_order": "antiferromagnetic", "kind_of_order_is_decided_in_this_method": false}, "notes_on_the_results": {"notes": ["At Ni, a coarser mesh of k-points may change the gradient by up to a quarter, or by 0.04 × 10²¹ V/m² where it is small.", "The remaining notes are on the crystal's structure and ground state.", "Another structure of this formula, one from OQMD in space group Pnma, lies 31 meV per atom below the crystal.", "The magnetic order is undecided, since the lowest states are too close to rank with confidence. Only some starts reach its moments, and DFT often gives such a metal moments that the real one lacks, so this one's may not be real."]}, "run_times": {"this_property": ["Our DFT code, r²SCAN single point with electric field gradients, 2 runs (12 atoms, spin-polarised): 63 s (540 k-points) and 77 s (252 k-points) on 16 vCPUs."]}}